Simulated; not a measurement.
{"formula": "KMgSb", "space_group": "P4/nmm", "property": "Seebeck coefficient against doping and temperature", "of": {"carriers": "holes"}, "method": {"name": "Boltzmann equation at a constant relaxation time, on r²SCAN's bands with spin–orbit coupling and without rVV10", "program": "The DFT code and BoltzTraP2 26.3.1", "known_error": "In our only tests with gaps over 1 eV in r²SCAN, on three oxides and TiCoSb, whose gaps reach 2.2 eV, it fell short of all 14 measured coefficients, typically by a third. Our checks add no k-points between the lines that a note describes, so a value can occasionally be off by several times what they show, above all where many bands cross near an edge, as in a supercell."}, "notes": ["Each mass is that of one parabolic band with as many holes and the same conductivity or Seebeck coefficient.", "While one sign of carrier conducts, the coefficient depends on how the relaxation time changes with energy, and not on its length. The second set of values has scattering in proportion to the density of states, which in doped crystals missed measurements by more, nearly always falling short, and sometimes had the wrong sign.", "The highest power factor is sought among the dopings of 10¹⁷ to 10²¹ per cm³ that give the coefficient the carriers' own sign, and leave the Fermi level within 0.5 eV of the gap.", "Doping only moves the Fermi level in the static crystal's bands, which is crude at 10²¹ per cm³. Phonon drag and polarons are left out, and whether the crystal can be so doped or so heated isn't calculated.", "The remaining notes are on the crystal's structure and ground state.", "The gap in r²SCAN+rVV10 is typically 20 to 30% too narrow, by our tests.", "With spin–orbit coupling a gap in r²SCAN+rVV10 is usually too narrow, so it needn't be nearer the real one than the gap without."], "caution": "Some of these results are doubtful; see the notes after them.", "values": {"net_doping_per_cm3": [1e+18, 1e+19, 1e+20, 1e+21], "seebeck_coefficient_microvolt_per_K": {"300 K": [499, 302, 118, 39], "600 K": [590, 392, 205, 77], "900 K": [654, 456, 264, 111]}, "seebeck_coefficient_with_scattering_by_density_of_states_microvolt_per_K": {"300 K": [468, 271, 80, 11], "600 K": [536, 338, 144, 23], "900 K": [586, 388, 194, 45]}, "seebeck_coefficient_by_axis_microvolt_per_K": {"a": {"300 K": [499, 302, 118, 38], "600 K": [589, 392, 204, 75], "900 K": [653, 455, 263, 109]}, "c": {"300 K": [474, 278, 100, 150], "600 K": [644, 450, 287, 192], "900 K": [780, 584, 397, 212]}}, "conductivity_over_relaxation_time_1e18_per_ohm_m_s": {"300 K": [0.047, 0.46, 4.1, 24], "600 K": [0.037, 0.36, 3.4, 22], "900 K": [0.03, 0.3, 2.8, 21]}, "conductivity_over_relaxation_time_by_axis_1e18_per_ohm_m_s": {"a": {"300 K": [0.07, 0.69, 6.1, 36], "600 K": [0.055, 0.54, 5.0, 33], "900 K": [0.044, 0.44, 4.2, 31]}, "c": {"300 K": [0.00056, 0.0054, 0.041, 0.52], "600 K": [0.00044, 0.0043, 0.041, 0.75], "900 K": [0.00056, 0.0057, 0.058, 0.9]}}, "undoped_seebeck_coefficient_microvolt_per_K": {"900 K": -412}, "undoped_seebeck_coefficient_with_scattering_by_density_of_states_microvolt_per_K": {"900 K": -752}, "undoped_seebeck_coefficient_by_axis_microvolt_per_K": {"a": {"900 K": -379}, "c": {"900 K": -1000}}, "undoped_conductivity_over_relaxation_time_1e18_per_ohm_m_s": {"900 K": 0.00044}, "undoped_conductivity_over_relaxation_time_by_axis_1e18_per_ohm_m_s": {"a": {"900 K": 0.00062}, "c": {"900 K": 7.1e-05}}, "undoped_carriers_of_each_sign_per_cm3": {"900 K": 4300000000000000.0}, "fermi_level_below_the_valence_band_top_eV": {"300 K": [-0.09, -0.03, 0.05, 0.25], "600 K": [-0.24, -0.12, 0.01, 0.23], "900 K": [-0.42, -0.24, -0.05, 0.21]}, "conductivity_mass_in_electron_masses": {"300 K": [0.6, 0.61, 0.69, 1.2], "600 K": [0.77, 0.78, 0.84, 1.3], "900 K": [0.95, 0.95, 1.0, 1.4]}, "seebeck_mass_in_electron_masses": {"300 K": [1.0, 1.0, 0.95, 1.3], "600 K": [1.1, 1.1, 1.1, 1.3], "900 K": [1.2, 1.2, 1.2, 1.4]}, "highest_power_factor_over_relaxation_time_1e10_W_per_m_K2_s": {"300 K": 6.2, "600 K": 16, "900 K": 27}, "doping_at_that_power_factor_per_cm3": {"300 K": 5e+19, "600 K": 3e+20, "900 K": 5e+20}, "seebeck_coefficient_at_that_power_factor_microvolt_per_K": {"300 K": 168, "600 K": 130, "900 K": 145}, "gap_of_these_bands_eV": 1.56}, "structure": {"origin_choice": 2, "cell": {"a": 4.798, "c": 8.18}, "sites": [["K", "2c", 0.25, 0.25, 0.353], ["Mg", "2a", 0.75, 0.25, 0], ["Sb", "2c", 0.25, 0.25, 0.7987]], "relaxed_in": "r²SCAN+rVV10", "starting_structure": "a measured one from the Crystallography Open Database"}, "ground_state": {"method": "r²SCAN+rVV10", "program": "dft", "energy_above_hull_meV_per_atom": 0, "magnetic_order": "none"}, "notes_on_the_results": {"notes": ["The bands have a gap of 1.56 eV, against a gap of 1.75 eV without spin–orbit coupling.", "Within 0.3 eV of their top, the valence bands have maxima at Z (one valley) and at Γ (one valley, 0.25 eV lower). Valleys with a barrier of under 15 meV between them count as one. Where two bands cross, the interpolation can make the crossing look like a valley.", "The sums count the calculated bands' states within 1.2 eV of the band edges, with BoltzTraP2's limit on the Fermi function's argument (fd._FD_XMAX) set to 60. For the second set, our script finds the mean squared velocity at each energy in bins of 0.005 meV, on up to eight randomly shifted k-meshes.", "BoltzTraP2 interpolated the bands from 269 k-points that symmetry leaves distinct, and misses further points near the edges by about 1 meV. The crystal's lattice planes lie up to 8.2 Å apart, so each k-point near a band edge was put on a line of 12 across the zone, at right angles to those planes. As a check, the sums were repeated with lines of half as many, and with a Fourier series that is smoother from one line to the next, each time with other random shifts. That changes the given tables of Seebeck coefficients and conductivities by 2% or less, with a coefficient's size taken as at least 86 μV/K and at most 500.", "The undoped values hang on the gap, and the coefficient above all on the assumption that electrons and holes have the same relaxation time. At 900 K they hold only for a perfect crystal, since a real one's defects can outnumber so few carriers. At 300 and 600 K so few carriers cross the gap that they aren't given.", "The values without an axis are for grains of all orientations side by side. It can conduct under 5% as well along c as it does at best, so the coefficient there is of little use."]}, "run_times": {"this_property": ["r²SCAN single point, 2 runs (6 atoms): 6 s (75 k-points) and 7 s (192 k-points) on 4 vCPUs (AMD EPYC).", "r²SCAN single point with band energies, 2 runs (6 atoms, 75 k-points): 6 s (bands at 12 k-points) and 9 s (bands at 59 k-points) on 4 vCPUs (AMD EPYC).", "r²SCAN+SOC single point with band energies, 3 runs (6 atoms, 75 k-points): from 5 s (bands at 30 k-points) to 20 s (bands at 70 k-points) on 16 vCPUs (Intel Xeon), summing to 42 s.", "r²SCAN+SOC single point with band energies (6 atoms, 75 k-points, bands at 138 k-points): 2.3 min on 4 vCPUs (Intel Xeon).", "BoltzTraP2, band interpolation and Boltzmann transport, 3 runs (6 atoms, 8 bands): from 10 s to 21 s (both of those: 269 irreducible k-points) on 4 vCPUs (AMD EPYC), summing to 42 s.", "BoltzTraP2, band interpolation and search for valleys (6 atoms, 8 bands, 137 irreducible k-points): 3 s on 4 vCPUs (AMD EPYC).", "Together these used 25 vCPU-minutes."]}}